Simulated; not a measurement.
{"reaction": "[ZrF(H₂O)₇]³⁺ + F⁻ ⇌ [ZrF₂(H₂O)₆]²⁺ + H₂O", "what": "Binding of F⁻, to give Zr(IV) with 2 × fluoride, at a net charge of +2", "ligand": {"name": "fluoride", "as_a_neutral_molecule": "HF", "SMILES_without_its_movable_protons,_and_with_its_donors_numbered": "[F-:1]"}, "about": "An equilibrium in water at 25 °C and infinite dilution, of the sort that decides what wet etches, cleans and polishes dissolve and keep in solution. A complex here has one central atom, and is given in its lowest form found, with whatever number of bound waters that has. Ions and ligands are crossed to fill series, so many of these species would really precipitate, polymerise or react further, or form too slowly to be seen, and none of that is considered.", "series": ["Binding of F⁻, to give M(IV) with 2 × fluoride, at a net charge of +2", "Binding of L, with a charge of −1, to give Zr(IV) with 2 × L, at a net charge of +2", "Binding of F⁻, to give Zr(IV) with n × fluoride, at a net charge of +4 − n"], "method": {"solvent": "There are two models of the water, both inside a continuum. The fuller one gives each solute 12 explicit outer waters, beyond any that are bound to its centre. The other has no outer waters. The continuum has no hydrogen bonds, and hydrates small or highly charged ions too weakly, so without outer waters a reaction that neutralises charge is often too favourable by many powers of ten.", "structures": "The learned potential OrbMol-v2, with a cheap continuum and corrections from DFT, searched the number of bound waters, the donors, the protons' places, the shape and the conformation. The lowest forms were then relaxed in B3LYP-D4 by PySCF, in C-PCM water with SMD's radii, with def2-SVP on H to F, def2-TZVP on heavier atoms (less the main groups' f functions), and diffuse functions on N, chalcogens and halogens. They were ranked by their free energy in ωB97M-V, the main method, less 8 kJ/mol for each bound water, which is our estimate of its gain from outer waters. The lowest was given outer waters, as were any close second and any likely form with one or two more bound waters, which may last only among outer ones. The lowest of those was then taken, by that method and the potential's vibrations, or by DFT's own where those were in doubt. It's used in every method. The model with no outer waters uses the form from which that cluster was begun, which needn't be its own lowest. Except under its clusters, a species is described below as it is with no outer waters.", "outer_waters": "The learned potential searched about 250 arrangements of the outer waters on that form, and B3LYP-D4 relaxed the whole of the likeliest cluster in which the solute keeps its protons and ligands. Its vibrations are from one-sided differences of DFT's forces, less the potential's estimate of their anharmonic error. A solute X has the chemical potential of X(H₂O)₁₂, less that of (H₂O)₁₂ at a twelfth of the liquid's concentration. One minimum so stands for the liquid's many arrangements. Bound waters may come off as it relaxes, which leaves more than 12 outer ones, and those further ones are subtracted at water's own chemical potential. The solute's conformation isn't searched again among the waters, so it may keep an inner hydrogen bond that they would really open. A free ligand, or an ion with only water's ligands, usually has the mean of two or three independent searches. Any CCSD(T) value with outer waters is ωB97M-V's, plus what CCSD(T) changes in the reaction without them, in which each proton is for this counted as H₃O⁺ less H₂O. There is none if a species has another form among the waters.", "free_energies": "All methods share the terms for nuclear motion: a rigid rotor with B3LYP-D4's unscaled harmonic vibrations, from differences of its forces, with Grimme's free-rotor entropy for modes under about 100 cm⁻¹. Small imaginary wavenumbers, which waters' nearly free turns often give, count as real. The terms include the spin's multiplicity and the symmetry number, which for a complex and its clusters is that of its donors on the nearest ideal polyhedron, halved if it's chiral and its ligand isn't. A linear complex has the whole molecule's, if that is larger. Other forms, conformers and orbital degeneracy aren't counted. Solutes are at 1 mol/L, and water is the pure liquid.", "stand_ins": "So it searched again, with a closed-shell element standing in for the centre, for the outer waters of [ZrF(H₂O)₇]³⁺, and for the outer waters of [ZrF₂(H₂O)₆]²⁺. DFT relaxed both results with the real element, and the second was taken if it was clearly lower or a new form.", "energies": "Final energies are single points by PySCF, in the def2-TZVPD basis with density fitting, in SMD's continuum of water at 25 °C, with SMD18's radii for Br and I and at least 2 Å for each metal. Elements past Kr have def2's scalar-relativistic core potentials, and there is no other relativity, no spin–orbit coupling and no counterpoise correction. The second continuum is C-PCM, with 1.2 times the van der Waals radii (1.32 Å for H, and at least 2.4 Å for metals) and no surface tensions. The values in a vacuum are on the same structures. There most ions with two or more negative charges don't bind their last electrons, which only the basis holds in. CCSD(T) is a composite estimate of its basis limit in a vacuum, with ωB97M-V's solvation energy added: Hartree–Fock in quadruple zeta, MP2's correlation extrapolated from triple and quadruple zeta (both by PySCF), and Psi4's DLPNO-CCSD(T) less its local MP2 in triple zeta, with its normal cut-offs, but for a tight one on pairs and looser ones on triples. The bases are jun-cc-pV(n+d)Z for H, B to F and Al to Cl, cc-pwCVnZ for the d block, and aug-cc-pwCVnZ less its highest diffuse shell for the heavier p block, with core potentials from Cu on. The d block's outer cores and the heavier p block's d shells are correlated, and other cores are frozen. On 14 small reactions of ours, the local approximation was 0.014 eV (0.6% of their mean size) from canonical CCSD(T) on average, and at most 0.04 eV (3%), and bound every complex a little too weakly. ", "water": "With outer waters, a water molecule's chemical potential is the step from (H₂O)₁₂ to (H₂O)₁₃, by the means of about 16 searches of each. Without them, it's that of one molecule in the continuum, at 55.34 mol/L.", "properties": "Charges, spins and Wiberg's bond orders are of ωB97M-V's orbitals in SMD, in intrinsic atomic orbitals that are built on the free atoms' Hartree–Fock orbitals. The frontier levels are that calculation's too, where the lowest empty one is often a diffuse state, and the dipole is about the centre of mass.", "tests": "Of 464 species that were searched again with twice the starts, 13 came out over 14 kJ/mol lower with outer waters, which is 2.5 powers of ten in a constant, and 13 as much higher. The largest fall was 25 kJ/mol. Of 925 searches of outer waters on ions that had several, 1 ended over 25 kJ/mol above their middle one, or the lower of two. Such a stray is left out, but wouldn't be noticed in a complex with a ligand, which nearly always has only one. In 189 reactions with no outer waters, ωB97M-V/def2-QZVPPD was 2.9 kJ/mol from the main method on average (4.2% of their free energies' mean size). In 189 reactions with no outer waters, ωB97M-V by Psi4 was 0.9 kJ/mol from the main method on average (1.3% of their free energies' mean size).", "runs": "The runs below include those on rival forms, whose warnings needn't apply to the forms that are used."}, "results": [{"model": "with 12 outer waters", "equation": "[ZrF(H₂O)₇]³⁺ + F⁻ ⇌ [ZrF₂(H₂O)₆]²⁺ + H₂O", "known_error": "Against 553 binding constants that were measured, or follow from measured constants, ωB97M-V's values with 12 outer waters were 2.5 powers of ten off on average (50% of their mean size), with a mean error of +1.8. The other methods' average misses were: PBE0-D3(BJ) 3.3, r²SCAN-D4 2.9, CCSD(T) 2.5 (on 131). Between like-charged cases that differ only in the ion or the ligand, the 2741 changes were off by 67% of their measured mean size, and 92% of the 1754 of a power of ten or more had the right sign. Within one oxidation state, the 2708 changes were off by 67% of their measured mean size, and 92% of the 1736 of a power of ten or more had the right sign. The check of ωB97M-V, whose marks were 2 powers of ten, 50% and 85%, was missed. For the 270 with a ligand that we class, like this one, as binding by one donor, the mean error was +0.3, with a standard deviation of 1.9. For the 51 with this case's charges, the mean error was +0.3, with a standard deviation of 2.1. For the 8 with this ion, the mean error was −1.1, with a standard deviation of 2.5. For the 44 with this ligand, the mean error was +0.1, with a standard deviation of 1.5.", "scatter": "Independent searches of one solute's outer waters scatter by about 6 kJ/mol, which here is a standard deviation of about 1.5 in the value.", "log₁₀ K of binding": {"ωB97M-V": 8.8, "PBE0-D3(BJ)": 8.8, "r²SCAN-D4": 8.4, "CCSD(T)": 11.0}, "agreement": "The 4 methods agree in sign, and span 2.6, or 30% of ωB97M-V's value. They share the structures and the model of the water, whose errors aren't in that spread."}, {"model": "with no outer waters", "equation": "[ZrF(H₂O)₇]³⁺ + F⁻ ⇌ [ZrF₂(H₂O)₆]²⁺ + H₂O", "known_error": "Against 553 binding constants that were measured, or follow from measured constants, ωB97M-V's values with no outer waters were 9.3 powers of ten off on average (185% of their mean size), with a mean error of +9.3. The other methods' average misses were: PBE0-D3(BJ) 10.0, r²SCAN-D4 10.1, LC-ωPBE-D3(BJ) 10.4, CCSD(T) 9.1 (on 188). Between like-charged cases that differ only in the ion or the ligand, the 2741 changes were off by 121% of their measured mean size, and 93% of the 1754 of a power of ten or more had the right sign. Within one oxidation state, the 2708 changes were off by 120% of their measured mean size, and 93% of the 1736 of a power of ten or more had the right sign. The check of ωB97M-V, whose marks were 2 powers of ten, 50% and 85%, was missed. For the 270 with a ligand that we class, like this one, as binding by one donor, the mean error was +6.9, with a standard deviation of 5.1. For the 51 with this case's charges, the mean error was +10.5, with a standard deviation of 5.4. For the 8 with this ion, the mean error was +14.1, with a standard deviation of 4.7. For the 44 with this ligand, the mean error was +14.4, with a standard deviation of 3.7.", "log₁₀ K of binding": {"ωB97M-V": 27.2, "PBE0-D3(BJ)": 27.3, "r²SCAN-D4": 28.7, "LC-ωPBE-D3(BJ)": 26.3, "CCSD(T)": 29.4}, "agreement": "The 5 methods agree in sign, and span 3.1, or 11% of ωB97M-V's value. They share the structures and the model of the water, whose errors aren't in that spread.", "in_another_continuum": {"ωB97M-V in C-PCM": 34.3}}], "free_energy's_parts_kJ_per_mol": {"ωB97M-V energy in a vacuum": -1407.6, "ωB97M-V SMD solvation": 1259.0, "B3LYP-D4 nuclear motion, with spin and symmetry": -6.5, "total with no outer waters": -155.0, "ωB97M-V change to the model with outer waters": 104.9, "total with 12 outer waters": -50.2}, "species": [{"species": "[ZrF(H₂O)₇]³⁺", "spin": "singlet", "coordination_number": 8, "shape": "dodecahedral", "bonds_to_the_centre": [{"donor": "F", "B3LYP-D4_lengths_Å": [1.95], "ωB97M-V_bond_orders": [0.77]}, {"donor": "H₂O", "B3LYP-D4_lengths_Å": [2.218, 2.23, 2.243, 2.253, 2.28, 2.281, 2.319], "ωB97M-V_bond_orders": [0.42, 0.41, 0.39, 0.39, 0.37, 0.37, 0.33]}], "ωB97M-V_charges_e": {"Zr": 1.9, "F": -0.52, "H₂O, on average": 0.23}, "most_positive_proton": {"on": "O", "ωB97M-V_charge_e": 0.454, "B3LYP-D4_bond_length_Å": 0.972}, "ωB97M-V_levels_eV": {"highest filled": -12.962, "lowest empty": 0.233}, "ωB97M-V_dipole_D": 14.78, "ωB97M-V_SMD_solvation_energy_kJ_per_mol": -1958.4, "CCSD_T1_diagnostic": 0.0139, "B3LYP-D4_zero_point_energy_kJ_per_mol": 468.1, "symmetry_number": 1, "searched": {"relaxations by the learned potential": 264, "constitutions ranked by DFT": 15, "forms that DFT began to relax": 6}, "other_forms": [{"form": "[ZrF(H₂O)₈]³⁺", "spin": "singlet", "shape": "tricapped trigonal prismatic", "donors": {"F": 1, "H₂O": 8}, "free_energy_above_it_with_no_outer_waters_kJ_per_mol": {"ωB97M-V": 18.5, "PBE0-D3(BJ)": 24.6, "r²SCAN-D4": 16.2, "LC-ωPBE-D3(BJ)": 26.1}}, {"form": "[ZrF(H₂O)₆]³⁺", "spin": "singlet", "shape": "capped octahedral", "donors": {"F": 1, "H₂O": 6}, "free_energy_above_it_with_no_outer_waters_kJ_per_mol": {"ωB97M-V": 9.4, "PBE0-D3(BJ)": 4.1, "r²SCAN-D4": 11.4, "LC-ωPBE-D3(BJ)": 3.6}}], "forms_compared_with_outer_waters": {"about": "Each is from its own search, and as DFT left it. Their free energies are by ωB97M-V and the learned potential's vibrations, and are unsure by about 10 kJ/mol. ", "forms": [{"form": "[ZrF(H₂O)₇]³⁺", "spin": "singlet", "shape": "square antiprismatic", "donors": {"F": 1, "H₂O": 7}, "free_energy_kJ_per_mol": 0}, {"form": "[ZrF(H₂O)₈]³⁺", "spin": "singlet", "shape": "tricapped trigonal prismatic", "donors": {"F": 1, "H₂O": 8}, "free_energy_kJ_per_mol": 39}]}, "its_clusters_with_outer_waters": [{"hydrogen_bonds_given_to_the_outer_waters": 12, "hydrogen_bonds_taken_from_them": 1, "ωB97M-V_charge_on_them_e": 0.96, "B3LYP-D4_bonds_to_the_centre_Å": {"F": [1.984], "H₂O": [2.215, 2.229, 2.245, 2.255, 2.262, 2.282, 2.292]}, "ωB97M-V_chemical_potential_less_that_with_no_outer_waters_kJ_per_mol": -86.3}]}, {"species": "F⁻", "spin": "singlet", "ωB97M-V_most_negative_donor's_charge_e": -1.0, "ωB97M-V_levels_eV": {"highest filled": -10.196, "lowest empty": 3.901}, "ωB97M-V_dipole_D": 0.0, "ωB97M-V_SMD_solvation_energy_kJ_per_mol": -358.7, "CCSD_T1_diagnostic": 0.0207, "B3LYP-D4_zero_point_energy_kJ_per_mol": 0.0, "symmetry_number": 1, "its_clusters_with_outer_waters": [{"hydrogen_bonds_given_to_the_outer_waters": 0, "hydrogen_bonds_taken_from_them": 5, "ωB97M-V_charge_on_them_e": -0.36, "ωB97M-V_chemical_potential_less_that_with_no_outer_waters_kJ_per_mol": -73.5}, {"hydrogen_bonds_given_to_the_outer_waters": 0, "hydrogen_bonds_taken_from_them": 4, "ωB97M-V_charge_on_them_e": -0.35, "ωB97M-V_chemical_potential_less_that_with_no_outer_waters_kJ_per_mol": -68.4}, {"hydrogen_bonds_given_to_the_outer_waters": 0, "hydrogen_bonds_taken_from_them": 4, "ωB97M-V_charge_on_them_e": -0.33, "ωB97M-V_chemical_potential_less_that_with_no_outer_waters_kJ_per_mol": -70.5}]}, {"species": "[ZrF₂(H₂O)₆]²⁺", "spin": "singlet", "coordination_number": 8, "shape": "dodecahedral", "bonds_to_the_centre": [{"donor": "F", "B3LYP-D4_lengths_Å": [1.966, 1.966], "ωB97M-V_bond_orders": [0.73, 0.73]}, {"donor": "H₂O", "B3LYP-D4_lengths_Å": [2.266, 2.268, 2.296, 2.298, 2.336, 2.339], "ωB97M-V_bond_orders": [0.36, 0.36, 0.35, 0.35, 0.31, 0.3]}], "ωB97M-V_charges_e": {"Zr": 1.87, "F, on average": -0.54, "H₂O, on average": 0.2}, "most_positive_proton": {"on": "O", "ωB97M-V_charge_e": 0.447, "B3LYP-D4_bond_length_Å": 0.972}, "ωB97M-V_levels_eV": {"highest filled": -12.771, "lowest empty": 0.321}, "ωB97M-V_dipole_D": 18.54, "ωB97M-V_SMD_solvation_energy_kJ_per_mol": -1027.3, "CCSD_T1_diagnostic": 0.0147, "B3LYP-D4_zero_point_energy_kJ_per_mol": 404.5, "symmetry_number": 1.0, "searched": {"relaxations by the learned potential": 264, "constitutions ranked by DFT": 18, "forms that DFT began to relax": 6}, "other_forms": [{"form": "[ZrF₂(H₂O)₅]²⁺", "spin": "singlet", "shape": "capped trigonal prismatic", "donors": {"F": 2, "H₂O": 5}, "free_energy_above_it_with_no_outer_waters_kJ_per_mol": {"ωB97M-V": 5.1, "PBE0-D3(BJ)": -1.6, "r²SCAN-D4": 5.2, "LC-ωPBE-D3(BJ)": -1.4}}], "B3LYP-D4_harmonic_wavenumbers_cm⁻¹": "43 101 116 136 155 168 172 175 186 198 208 208 216 232 239 247 248 258 270 293 296 307 320 331 345 384 387 395 410 428 450 535 562 606 616 622 627 668 689 1555 1555 1583 1584 1593 1604 3732 3732 3735 3737 3738 3740 3812 3813 3813 3816 3817 3818", "B3LYP-D4_atoms_Å": "Zr 0.000 0.000 0.000; F -1.045 -0.781 -1.470; F -1.426 0.699 1.159; O 1.141 -1.950 -0.595; O -0.756 1.755 -1.276; O 1.751 0.590 -1.313; O 0.827 2.016 0.850; O 1.423 -0.475 1.701; O -0.925 -1.801 1.083; H 1.785 2.183 0.835; H 2.242 0.031 1.830; H 1.933 1.518 -1.533; H 1.067 -2.221 -1.525; H -0.343 2.623 -1.128; H -0.441 -2.644 1.064; H 2.608 0.136 -1.250; H 0.519 2.261 1.739; H 1.607 -1.392 1.968; H -0.813 1.627 -2.238; H -1.241 -1.672 1.993; H 2.076 -2.053 -0.351", "its_clusters_with_outer_waters": [{"hydrogen_bonds_given_to_the_outer_waters": 10, "hydrogen_bonds_taken_from_them": 2, "ωB97M-V_charge_on_them_e": 0.69, "B3LYP-D4_bonds_to_the_centre_Å": {"F": [2.016, 2.016], "H₂O": [2.229, 2.231, 2.246, 2.284, 2.313, 2.32]}, "ωB97M-V_chemical_potential_less_that_with_no_outer_waters_kJ_per_mol": -61.3}], "the_first_cluster's_B3LYP-D4_atoms_Å": "Zr 0.000 0.000 0.000; F -1.152 -0.383 -1.610; F -1.397 0.693 1.278; O 0.861 -1.899 -0.835; O -0.562 1.982 -0.986; O 1.812 0.522 -1.189; O 1.087 1.724 1.107; O 1.172 -0.875 1.685; O -1.287 -1.777 0.731; H 2.028 1.523 1.309; H 2.070 -0.485 1.835; H 2.161 1.459 -1.254; H 0.688 -2.275 -1.735; H -0.128 2.863 -0.811; H -0.989 -2.719 0.649; H 2.604 -0.066 -1.085; H 0.660 2.006 1.956; H 1.223 -1.846 1.909; H -0.780 1.942 -1.929; H -1.688 -1.675 1.607; H 1.649 -2.365 -0.473; O -0.484 2.369 3.215; H -1.085 1.746 2.759; H -0.276 1.945 4.062; O -0.510 -4.387 0.627; H -1.184 -5.061 0.800; H 0.050 -4.732 -0.114; O 1.238 -5.104 -1.361; H 1.311 -6.010 -1.695; H 0.945 -4.550 -2.124; O 1.416 -3.457 2.282; H 1.431 -3.742 3.208; H 0.661 -3.924 1.846; O 3.497 0.486 1.632; H 3.894 0.011 0.863; H 4.184 0.551 2.312; O 0.593 4.361 -0.594; H 0.226 5.099 -1.145; H 0.574 4.671 0.325; O 2.793 2.977 -1.456; H 2.081 3.572 -1.119; H 3.541 3.111 -0.853; O -0.413 6.289 -2.220; H -1.306 6.578 -1.972; H 0.112 7.106 -2.235; O -2.223 -2.496 -2.909; H -2.714 -2.192 -3.688; H -1.954 -1.677 -2.437; O 0.367 -3.213 -3.132; H -0.606 -3.029 -3.213; H 0.772 -2.939 -3.968; O 3.006 -3.440 0.012; H 2.654 -3.541 0.923; H 2.572 -4.156 -0.505; O 4.021 -0.961 -0.631; H 3.780 -1.902 -0.462; H 4.802 -0.973 -1.204"}], "run_times": ["a search by a learned potential (OrbMol-v2, with a cheap continuum), with single points by B3LYP-D4 in C-PCM water in PySCF, 3 runs (3 to 26 atoms): 18 to 315 s each on 8 vCPUs (AMD EPYC, Intel Xeon).", "relaxation of the likeliest forms by B3LYP-D4 in C-PCM water, in PySCF, 2 runs (24 to 26 atoms): 486 to 910 s each on 8 vCPUs (AMD EPYC).", "a search by a learned potential (OrbMol-v2, with a cheap continuum), with single points and forces by B3LYP-D4 in C-PCM water in PySCF, 2 runs (24 to 26 atoms): 327 to 424 s each on 8 vCPUs (AMD EPYC, Intel Xeon).", "relaxation of the likeliest forms by B3LYP-D4 in C-PCM water, in PySCF (3 atoms): 17 s on 4 vCPUs (AMD EPYC).", "vibrations by B3LYP-D4 in C-PCM water, in PySCF (3 atoms): 5 s on 4 vCPUs (AMD EPYC).", "def2-TZVPD single points in PySCF, in four functionals in SMD water, and in ωB97M-V also in C-PCM and a vacuum, 10 runs (1 to 26 atoms): 8 to 799 s each on 4 vCPUs (AMD EPYC, Intel Xeon).", "vibrations by B3LYP-D4 in C-PCM water, in PySCF, 5 runs (18 to 26 atoms): 219 to 818 s each on 16 vCPUs (AMD EPYC).", "a search of outer waters by a learned potential (OrbMol-v2, with a cheap continuum), 6 runs (37 to 62 atoms): 409 to 1,380 s each on 32 vCPUs (AMD EPYC, Intel Xeon).", "relaxation with outer waters by B3LYP-D4 in C-PCM water, in PySCF, 9 runs (37 to 62 atoms): 219 to 1,212 s each on 16 vCPUs (AMD EPYC, Intel Xeon).", "a search of outer waters by a learned potential (OrbMol-v2, with a cheap continuum), with a closed-shell stand-in for the centre, 3 runs (57 to 62 atoms): 1,378 to 2,034 s each on 32 vCPUs (AMD EPYC, Intel Xeon).", "def2-TZVPD single points in PySCF, in three functionals in SMD water, 3 runs (57 to 62 atoms): 831 to 909 s each on 32 vCPUs (AMD EPYC).", "vibrations with outer waters by B3LYP-D4 in C-PCM water, in PySCF, 9 runs (37 to 59 atoms): 590 to 2,143 s each on 32 vCPUs (AMD EPYC, Intel Xeon).", "single point by B3LYP-D4 in C-PCM water, in PySCF (1 atoms): 10 s on 4 vCPUs (AMD EPYC).", "def2-TZVPD single points in PySCF, in three functionals in SMD water, 3 runs (37 atoms): 510 to 528 s each on 8 vCPUs (AMD EPYC)."]}